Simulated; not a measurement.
{"formula": "BaGeAs2", "space_group": "I-42d", "property": "effective masses", "method": {"name": "r²SCAN+rVV10 without spin–orbit coupling or phonons, as the bare bands' conductivity masses, averaged over each edge's carriers at 300 K", "program": "The DFT code and BoltzTraP2 26.3.1"}, "notes": ["A carrier's mass is the harmonic mean over directions.", "The distance to the next band is the least at one k-point, among the states within 0.1 eV of the edge.", "Coordinates of k are in the reciprocal axes of the conventional cell."], "caution": "Some of these results are doubtful; see the notes after them.", "structure": {"cell": {"a": 7.458, "c": 8.034}, "sites": [["Ba", "4a", 0, 0, 0], ["Ge", "4b", 0, 0, 0.5], ["As", "8d", 0.3405, 0.25, 0.125]], "relaxed_in": "r²SCAN+rVV10", "starting_structure": "a calculated one from the Alexandria database"}, "values": {"electron_mass_mₑ": 0.36, "electron_masses_by_direction_mₑ": {"in the ab plane": 0.33, "along c": 0.43}, "electron_density_of_states_mass_mₑ": 0.87, "effective_density_of_conduction_states_at_300_K_per_cm3": 2e+19, "conduction_bottom_at": "near k = (0.67, 0, 0)", "distance_to_the_next_conduction_band_eV": 0.61, "hole_mass_mₑ": 0.3, "hole_masses_by_direction_mₑ": {"in the ab plane": 0.5, "along c": 0.17}, "hole_density_of_states_mass_mₑ": 0.33, "effective_density_of_valence_states_at_300_K_per_cm3": 4.8e+18, "valence_top_at": "Γ", "distance_to_the_next_valence_band_eV": 1.48}, "ground_state": {"method": "r²SCAN+rVV10", "program": "dft", "energy_above_hull_meV_per_atom": 43, "magnetic_order": "none"}, "notes_on_the_results": {"notes": ["The gap of these bands, 0.29 eV, is well under HSE06's with spin–orbit coupling, 0.53, so a light band's mass is probably too light.", "The remaining notes are on the crystal's structure and ground state.", "In r²SCAN+rVV10, a gap as narrow as this crystal's is often half the real one, or less."], "on_the_method": {"known_error": "These bands' gap is far from HSE06's, which our tests don't cover, and a light band's mass can then be off by a factor of two or more."}}, "run_times": {"this_property": ["r²SCAN+rVV10 single point with band energies (8 atoms, 5×5×5 k-mesh, bands at 36 k-points): 26 s on 4 vCPUs (Intel Xeon).", "r²SCAN+rVV10 single point with band energies, 5 runs (8 atoms, 5×5×5 k-mesh): from 17 s (bands at 188 k-points) to 31 s (bands at 320 k-points) on 16 vCPUs (Intel Xeon), summing to 2.0 min.", "BoltzTraP2, band interpolation and Boltzmann transport (8 atoms, 3 bands, 595 irreducible k-points): 16 s on 4 vCPUs (AMD EPYC).", "Together these used 35 vCPU-minutes."]}}